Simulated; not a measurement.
{"formula": "YIrPtGe2", "space_group": "P4/nmm", "property": "relaxed structure and formation energy", "method": {"name": "r²SCAN", "program": "our DFT code", "known_error": "On alloys and other crystals with few anions or none in our tests, it missed measured formation enthalpies by 0.05 eV per atom and volumes by 1.5% on average. Its competing phases and elements may have used any of our builds. Put on one zero, their energies agreed within 0.13 meV per atom in nine of ten, but about one magnetic run in fifty ended in another state."}, "notes": ["A learned potential took the relaxation's first steps, and DFT finished it. No distortion of lower symmetry was looked for, except any that an order of spins or orbitals brings, so the crystal may be unstable against one.", "The values with spin–orbit coupling rest on a further run, with no atom moved. All the others leave it out. In our tests on six compounds, our DFT code and VASP differed by 0.01 eV per atom on average in the coupling's effect on the formation energy.", "The hull is built from a list of measured and predicted phases of these elements, in the same method. Most of those were relaxed by a learned potential and then loosely by DFT, which in a few left the potential's cell as it was.", "In our tests the cohesive energies of 22 transition metals missed by 0.4 eV per atom on average, and a compound carries its elements' errors in proportion.", "The states at the Fermi level are averaged over about 0.1 eV.", "A label such as Ge1 counts that element's sites, in the structure's order.", "The formation energy is relative to hcp Y (ferromagnetic in r²SCAN, unlike the real metal; the moments lower that metal by about 40 meV per Y atom), fcc Ir, fcc Pt and diamond Ge."], "caution": "Some of these results are doubtful; see the notes after them.", "structure": {"origin_choice": 2, "cell": {"a": 4.261, "c": 9.996}, "sites": [["Y", "2c", 0.25, 0.25, 0.2592], ["Ir", "2c", 0.25, 0.25, 0.6252], ["Pt", "2a", 0.75, 0.25, 0], ["Ge", "2b", 0.75, 0.25, 0.5], ["Ge", "2c", 0.25, 0.25, 0.8632]], "relaxed_in": "r²SCAN", "before_relaxation": {"source": "a calculated one from the Open Quantum Materials Database", "space_group": "P4/nmm", "origin_choice": 2, "cell": {"a": 4.291, "c": 10.061}, "sites": [["Y", "2c", 0.25, 0.25, 0.2553], ["Ir", "2c", 0.25, 0.25, 0.6253], ["Pt", "2a", 0.75, 0.25, 0], ["Ge", "2b", 0.75, 0.25, 0.5], ["Ge", "2c", 0.25, 0.25, 0.8632]]}}, "values": {"formation_energy_eV_per_atom": -0.867, "energy_above_hull_meV_per_atom": 51, "cohesive_energy_eV_per_atom": 5.8, "band_gap_eV": 0.0, "states_at_fermi_level_per_eV_per_atom": 0.45, "unenhanced_sommerfeld_coefficient_mJ_per_K2_per_mol_of_atoms": 1.07, "density_g_per_cm3": 11.37, "volume_Å3_per_atom": 18.15, "magnetic_order": "none", "formation_energy_with_spin_orbit_eV_per_atom": -0.85, "band_gap_with_spin_orbit_eV": 0.0, "states_at_fermi_level_with_spin_orbit_per_eV_per_atom": 0.49, "dimensions_of_bonding": 3, "is_polar": false, "nearest_neighbours_Å": {"Ir–Ge": 2.38, "Pt–Ge": 2.53, "Y–Ge": 3.21}, "neighbours": {"Y": "8 Ge (4 at 3.21 and 4 at 3.25 Å), 4 Ir at 3.23 Å and 4 Pt at 3.35 Å", "Ir": "5 Ge (1 at 2.38 and 4 at 2.47 Å) and 4 Y at 3.23 Å", "Pt": "4 Ge at 2.53 Å, 4 Pt at 3.01 Å and 4 Y at 3.35 Å", "Ge1": "4 Ir at 2.47 Å, 4 Ge at 3.01 Å and 4 Y at 3.21 Å", "Ge2": "1 Ir at 2.38 Å, 4 Pt at 2.53 Å and 4 Y at 3.25 Å"}, "shortest_distances_of_other_pairs_Å": {"Ir–Ir": 3.92}, "lowest_mixture_of_other_formulas": [{"formula": "YPt2Ge2", "space_group": "P2_1/c", "share_of_atoms": 0.5, "formation_energy_eV_per_atom": -0.951, "structure_is_by_analogy": true}, {"formula": "Y4Ir7Ge6", "space_group": "Im-3m", "share_of_atoms": 0.364, "formation_energy_eV_per_atom": -0.942, "structure_is_by_analogy": true}, {"formula": "Y2Ir3Ge5", "space_group": "Ibam", "share_of_atoms": 0.071, "formation_energy_eV_per_atom": -0.78, "structure_is_from": "the Materials Project"}, {"formula": "Ir4Ge5", "space_group": "P-4c2", "share_of_atoms": 0.064, "formation_energy_eV_per_atom": -0.355, "structure_is_from": "the Materials Project"}], "energy_above_that_mixture_meV_per_atom": 30}, "notes_on_the_results": {"notes": ["In a separate calculation of its elastic constants at 0 K, a strain lowered the structure's energy, so it came out mechanically unstable. These values are for it undistorted.", "The crystal lies 51 meV per atom above another structure of this formula, one from OQMD in space group P4/nmm too but with its atoms arranged differently. That structure has a formation energy of −0.918 eV per atom and 18.1 Å³ per atom, and is listed with 10 atoms in its primitive cell. On its own mesh of k-points, that structure's gap is zero in r²SCAN.", "No lower state came from starting with parallel or opposed spins."]}, "run_times": {"relaxation_and_ground_state": ["The learned potential PET-MAD, first guess at the structure, which DFT may not use (10 atoms): 18 s on 4 vCPUs (AMD EPYC).", "Our DFT code, r²SCAN single point, 9 runs (10 atoms): from 14 s (196 k-points, light settings) to 33 s (196 k-points, spin-polarised, light settings) on 4 vCPUs (Intel Xeon), summing to 3.4 min.", "Our DFT code, r²SCAN single point, 3 runs (20 atoms, spin-polarised, light settings): from 23 s (108 k-points) to 27 s (100 k-points) on 16 vCPUs, summing to 74 s.", "Our DFT code, r²SCAN relaxation (10 atoms, 216 k-points, 5 steps): 34 s on 4 vCPUs (Intel Xeon).", "Our DFT code, r²SCAN relaxation (10 atoms, 486 k-points, 5 steps): 39 s on 16 vCPUs (Intel Xeon).", "Our DFT code, r²SCAN single point with band energies (10 atoms, 256 k-points, bands at 126 k-points): 15 s on 16 vCPUs (Intel Xeon).", "Our DFT code, r²SCAN single point with density of states (10 atoms, 147 k-points, 1,176-point k-mesh for the density of states): 29 s on 4 vCPUs (Intel Xeon).", "Our DFT code, r²SCAN+SOC single point with density of states (10 atoms, 147 k-points, 1,176-point k-mesh for the density of states): 34 s on 16 vCPUs (Intel Xeon).", "Together these used 62 vCPU-minutes."]}}